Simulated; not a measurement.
{"step": "Al–O + H₂ → Al–H + H–O", "site": "one of the stack's own Al–O bonds", "place": "1.1 Å into the amorphous Al₂O₃ from interface 1, amorphous Si₃N₄ under amorphous Al₂O₃", "stack": "amorphous Al₂O₃ on amorphous Si₃N₄", "model": "The clean cell has 256 atoms and is 11.0 × 11.0 Å in the plane. It repeats 12 Å of amorphous Si₃N₄ and 11 Å of amorphous Al₂O₃, with no vacuum. The periodic stack has 12 Å of amorphous Si₃N₄ and 11 Å of amorphous Al₂O₃, with two abrupt interfaces and no hydrogen. Both glasses were melted and quenched together, with walls to keep their atoms from mixing, on the learned potential NEP89, and then annealed on the learned potential PET-MAD, while a restraint kept the layers from polarising along the normal. This one was chosen from 8 that r²SCAN relaxed, by their energies, gaps, built-in fields and odd coordinations. r²SCAN aged it by keeping whichever of 280 local disturbances lowered it, and relaxed its atoms and its period at a fixed area. It keeps a mean in-plane compression of 3 GPa, the interfaces' own included. The disorder of so small a cell leaves a built-in field of about 0.4 V/nm in the amorphous Si₃N₄ and 0.8 V/nm in the amorphous Al₂O₃, in r²SCAN. It is one model of many possible local structures. Its offsets depend much on the model, and shouldn't be taken for a real stack's. It puts Al₂O₃'s conduction edge over 1 eV under Si₃N₄'s, where this study's stacks of each on Si imply about 0.3 eV.", "method": "Plane-wave PAW DFT in our DFT code, with waves that fade out about a cutoff of 510 eV and end at 561, the one k-point (¼, ¼, ¼) and 0.01 eV of Gaussian smearing. A model of springs sketched routes for this step, with its possible partners and the sides from which they meet. PET-MAD and another learned potential followed those, and proposed 2 routes. The meta-GGA r²SCAN took a single point at each one's top, and relaxed the ends of each, with all atoms free in a fixed lattice. It ran a climbing-image nudged elastic band of five inner images on 1 of them. The screened hybrid HSE06 then relaxed that route's ends and band again. The values in the double range-separated hybrid HISS are single points on HSE06's structures. The values in r²SCAN+rVV10 and the GGA RPBE are single points on r²SCAN's structures. The periodic images of each stage's fitted dipole are removed by this study's own model of layered dielectrics. Every functional's start, top and end were solved with a search for lower electronic states. This is one step at one site of one model, and another mechanism can be lower. The energies have no vibrations, tunnelling or temperature.", "known_errors": "Against 10 measured activation energies of H₂'s reaction with dangling bonds and of the H's loss, with zero-point terms, HSE06 was 0.35 eV off on average (16% of their size). That missed our marks, but beat predicting no change between like cases. The others' mean misses were: HISS 0.36 eV (17%), r²SCAN 0.39 eV (18%). At the Si and Ge of a channel, its barriers counted from H₂ in the gas were on average 0.33 eV too low (21%), and its energies to free an H atom 0.48 eV too high (18%). Some of the measured barriers count from H₂ dissolved in the oxide, which could move that first error by 0.1 eV (6%) either way. Those are all in Si, SiGe, SiC or SiO₂, and no other material's, passivant's or step's energy was checked. In 162 cases drawn at random, a wider search from another seed found a top over 0.1 eV lower in r²SCAN for 11, by up to 1.05 eV (65% of its barrier). In 124 cases, VASP's r²SCAN barrier on the same structures differed by 0.01 eV on average (0.9%).", "notes": ["The two paths differ in whether Al161–O251 and Al143–O217 change, so some of the functionals' spread may come from that."], "conventions": "The reaction energy is the end's less the start's. Each is this route's own local minimum, with the reactants or the products side by side, and their lowest form can lie well under it. Atoms keep their numbers in the clean stack, but for added ones and the site's own H, which follow those, and z runs across the layers. Each near atom is given in one periodic image, so a bond may cross the cell's edge. An IAO charge is an atom's charge in our DFT code's intrinsic atomic orbitals.", "bonds_in_HSE06": {"broken": ["N87–Al133", "Al133–O230", "Al161–O251", "Al173–O180", "H257–H258"], "formed": ["Al133–O180", "Al133–H257", "Al137–H257", "Al143–O217", "Al173–O251", "O180–H258"]}, "barrier_eV": {"HSE06": 1.46, "HISS": 1.53, "r²SCAN": 1.54, "r²SCAN+rVV10": 1.54, "RPBE": 1.52}, "reverse_barrier_eV": {"HSE06": 0.5, "HISS": 0.57, "r²SCAN": 0.47, "r²SCAN+rVV10": 0.45, "RPBE": 0.37}, "reaction_energy_eV": {"HSE06": 0.96, "HISS": 0.96, "r²SCAN": 1.08, "r²SCAN+rVV10": 1.09, "RPBE": 1.15}, "eV over the neutral site alone and H₂ in the gas": {"start": {"HSE06": 0.6, "HISS": 0.52, "r²SCAN": 0.53, "r²SCAN+rVV10": 0.42, "RPBE": 1.0}, "top": {"HSE06": 2.06, "HISS": 2.05, "r²SCAN": 2.08, "r²SCAN+rVV10": 1.96, "RPBE": 2.52}, "end": {"HSE06": 1.56, "HISS": 1.48, "r²SCAN": 1.61, "r²SCAN+rVV10": 1.51, "RPBE": 2.14}}, "agreement_of_the_functionals": {"spread_of_the_barrier": "0.08 eV, or 5% of HSE06's barrier", "all_give_the_reaction_energy_one_sign": true}, "paths": {"HSE06": {"distance_along_it_angstrom": [0.0, 0.85, 1.78, 2.84, 3.64, 4.76, 5.9], "uncorrected_energy_eV": [0.0, 0.2, 1.04, 1.13, 1.48, 1.18, 0.97], "lengths_angstrom": {"N87–Al133": [1.95, 1.94, 1.95, 1.95, 1.99, 2.76, 2.93], "Al133–O180": [2.49, 2.67, 2.78, 2.67, 2.2, 1.88, 1.84], "Al133–O230": [1.89, 1.86, 1.81, 1.85, 2.41, 3.27, 3.38], "Al133–H257": [2.56, 2.92, 3.07, 3.07, 2.22, 1.61, 1.6], "Al137–H257": [2.15, 2.04, 1.67, 1.6, 1.66, 1.73, 1.7], "Al143–O217": [2.64, 2.65, 2.67, 2.7, 2.73, 2.66, 2.1], "Al161–O251": [1.82, 1.81, 1.81, 1.8, 1.81, 1.91, 2.81], "Al173–O180": [1.78, 1.78, 1.89, 1.94, 2.02, 2.56, 3.07], "Al173–O251": [2.96, 2.93, 2.87, 2.95, 2.88, 2.2, 1.82], "O180–H258": [2.3, 1.75, 1.03, 0.98, 1.01, 1.01, 1.01], "H257–H258": [0.75, 0.75, 1.35, 2.27, 2.49, 2.57, 2.58]}}, "r²SCAN": {"distance_along_it_angstrom": [0.0, 0.87, 1.83, 2.9, 3.68, 4.55, 5.56], "uncorrected_energy_eV": [0.0, 0.2, 1.12, 1.22, 1.56, 1.31, 1.08], "lengths_angstrom": {"N87–Al133": [1.96, 1.95, 1.95, 1.96, 2.0, 2.68, 2.98], "Al133–O180": [2.48, 2.65, 2.76, 2.68, 2.19, 1.93, 1.85], "Al133–O230": [1.89, 1.86, 1.82, 1.85, 2.4, 3.2, 3.39], "Al133–H257": [2.55, 2.97, 3.07, 3.05, 2.23, 1.62, 1.59], "Al137–H257": [2.16, 2.04, 1.68, 1.61, 1.66, 1.75, 1.72], "Al173–O180": [1.78, 1.78, 1.89, 1.94, 2.01, 2.14, 2.9], "Al173–O251": [2.96, 2.93, 2.88, 2.97, 2.88, 2.69, 1.92], "O180–H258": [2.29, 1.76, 1.03, 1.0, 1.02, 1.06, 1.02], "H257–H258": [0.75, 0.74, 1.37, 2.34, 2.49, 2.59, 2.6]}}}, "hydrogen's_vibrations_in_r²SCAN": {"moving_atoms_with_all_others_held": ["H257", "H258"], "harmonic_modes_per_cm": {"start": [429, 431, 579, 753, 845, 4317], "top": [847, 946, 991, 1187, 1645, 2630], "end": [901, 996, 1149, 1239, 2081, 2551], "H₂ in the gas": [4437]}, "note": "The top's unstable mode needs atoms that are held here, so it isn't among these, and the top's zero-point term keeps a mode too many.", "zero_point_energy_to_add_eV": {"barrier": {"H": 0.055, "D": 0.039}, "top_over_H₂_in_the_gas": {"H": 0.24, "D": 0.17}, "reverse_barrier": {"H": -0.042, "D": -0.029}, "reaction_energy": {"H": 0.097, "D": 0.069}}}, "rates": {"about": "Estimates as (kT/h) exp(−barrier/kT), with any zero-point term above, and with no entropy or tunnelling. They are for atoms that already lie as at that end, so the supply of a reactant isn't in them. A barrier under 0.15 eV has none, nor has a path with no top between its ends, or an end that is held or that lies over a dip. The isotope ratio is from the harmonic partition functions of the modes above. An error of 0.1 eV is a factor of 18 at 125 °C, and of 6 at 400 °C.", "forward at 125 °C": {"log10_per_second": {"HSE06": -6.3, "HISS": -7.1, "r²SCAN": -7.3, "r²SCAN+rVV10": -7.3, "RPBE": -7.0}, "spread_in_decades": 1.0, "rate_over_that_with_D_for_every_moving_H": 0.9}, "forward at 400 °C": {"log10_per_second": {"HSE06": 1.8, "HISS": 1.3, "r²SCAN": 1.2, "r²SCAN+rVV10": 1.2, "RPBE": 1.4}, "spread_in_decades": 0.6, "rate_over_that_with_D_for_every_moving_H": 1.1}, "reverse at 125 °C": {"log10_per_second": {"HSE06": 7.1, "HISS": 6.2, "r²SCAN": 7.5, "r²SCAN+rVV10": 7.8, "RPBE": 8.8}, "spread_in_decades": 2.6, "rate_over_that_with_D_for_every_moving_H": 1.4}, "reverse at 400 °C": {"log10_per_second": {"HSE06": 9.7, "HISS": 9.2, "r²SCAN": 9.9, "r²SCAN+rVV10": 10.1, "RPBE": 10.7}, "spread_in_decades": 1.5, "rate_over_that_with_D_for_every_moving_H": 1.2}}, "electrons_in_HSE06": {"gap of amorphous Si₃N₄, eV": 4.44, "start": {"iao_charges": {"H257": 0.04, "H258": 0.06, "Al133": 1.26, "O180": -0.91}}, "top": {"iao_charges": {"H257": -0.3, "H258": 0.37, "Al133": 1.26, "O180": -0.72}, "localised orbitals over the valence edge of amorphous Si₃N₄": [{"eV": -1.2, "spin": "both", "filling": 1.0, "largest_shares": {"H257": 0.45}}]}, "end": {"iao_charges": {"H257": -0.27, "H258": 0.36, "Al133": 1.25, "O180": -0.76}}}, "ends_in_HSE06": {"start": [{"atom": "H257", "bonds_angstrom": {"H258": 0.748}}, {"atom": "H258", "bonds_angstrom": {"H257": 0.748}}, {"atom": "Al133", "bonds_angstrom": {"O186": 1.678, "O215": 1.756, "O230": 1.888, "N87": 1.954}, "bond_angles_degrees": [83.5, 90.2, 102.1, 104.8, 110.1, 155.3]}, {"atom": "O180", "bonds_angstrom": {"Si40": 1.643, "Al173": 1.781}, "bond_angles_degrees": [126.0]}], "end": [{"atom": "H257", "bonds_angstrom": {"Al133": 1.601, "Al137": 1.699}, "bond_angles_degrees": [127.8]}, {"atom": "H258", "bonds_angstrom": {"O180": 1.012}}, {"atom": "Al133", "bonds_angstrom": {"H257": 1.601, "O186": 1.657, "O215": 1.736, "O180": 1.838}, "bond_angles_degrees": [88.6, 108.5, 109.5, 112.0, 113.7, 121.3]}, {"atom": "O180", "bonds_angstrom": {"H258": 1.012, "Si40": 1.721, "Al133": 1.838}, "bond_angles_degrees": [109.6, 109.6, 115.2]}]}, "near_atoms_in_HSE06_angstrom": {"start": {"H258": [-0.62, -0.2, 2.1], "O180": [0.78, 0.69, 0.51], "N65": [-0.85, -1.33, -1.04], "Si40": [2.13, 0.36, -0.38], "Si29": [-2.15, -0.42, -0.36], "H257": [-0.09, -0.29, 2.62], "Al178": [0.62, -2.37, -0.62], "Al173": [0.19, 2.3, 0.97], "N76": [-0.4, 0.84, -2.5], "N125": [-2.19, 1.36, -0.37], "N67": [2.25, -1.38, -0.48], "Al133": [2.42, -0.31, 2.11], "Si51": [-0.62, -0.83, -2.68], "O213": [-2.44, -0.81, 1.15], "Si30": [-1.27, 2.06, -1.65], "N99": [-0.14, 3.0, -0.7], "N70": [2.33, 0.99, -1.95], "N87": [3.23, 0.91, 0.82], "O186": [1.57, -1.67, 2.6], "O179": [-1.03, 2.25, 2.38], "Al137": [-1.44, 0.99, 3.69], "O215": [2.03, 1.05, 3.16], "Al138": [2.88, 2.23, 2.12], "O229": [-2.28, -0.68, 3.68], "Al132": [-1.61, -2.32, 3.75], "O231": [-0.12, 0.63, 4.8], "O230": [4.21, -0.67, 2.58], "Al161": [-1.81, 3.89, 2.61], "Al149": [4.92, 0.82, 1.57], "O232": [-0.25, -2.21, 4.88], "O251": [-0.46, 4.98, 2.05], "O217": [-4.24, -4.3, -0.4], "Al143": [-4.21, 4.52, 1.09]}, "top, those over 0.1 Å from the start": {"H258": [0.0, 0.0, 0.0], "O180": [0.71, 0.59, 0.4], "N65": [-0.83, -1.24, -0.95], "Si40": [2.22, 0.3, -0.45], "Si29": [-2.27, -0.43, -0.33], "H257": [-0.28, 0.15, 2.47], "Al173": [0.12, 2.43, 1.0], "N67": [2.2, -1.42, -0.57], "Al133": [1.88, -0.15, 2.11], "O213": [-2.56, -0.83, 1.15], "N87": [3.06, 0.89, 0.88], "O179": [-1.08, 2.4, 2.33], "Al137": [-1.29, 0.91, 3.55], "O215": [1.98, 1.15, 3.25], "O231": [-0.13, 0.69, 4.91], "Al161": [-1.77, 4.0, 2.67], "Al149": [4.83, 0.78, 1.61]}, "end, those over 0.1 Å from the start": {"H258": [0.08, -0.11, -0.14], "O180": [0.78, 0.4, 0.38], "N65": [-0.81, -1.27, -0.97], "Si40": [2.3, 0.27, -0.42], "H257": [-0.61, 0.14, 2.33], "Al173": [0.0, 3.26, 1.19], "N67": [2.29, -1.46, -0.62], "Al133": [0.96, -0.11, 2.14], "O213": [-2.5, -0.92, 1.14], "N87": [3.24, 1.05, 0.68], "O186": [1.34, -1.67, 2.55], "O179": [-1.1, 2.47, 2.42], "Al137": [-1.38, 0.96, 3.6], "O215": [1.83, 1.04, 3.11], "Al138": [2.82, 2.12, 2.09], "Al161": [-2.38, 3.6, 2.87], "Al149": [4.81, 0.78, 1.57], "O251": [-0.18, 4.97, 1.78], "O217": [-4.15, -4.57, -0.32], "Al143": [-4.12, 4.73, 0.91]}}, "other_routes_in_r²SCAN": ["Its end relaxed to the start's bonds, or most of the way."], "run_times": ["r²SCAN relaxation in our DFT code (256 atoms): 40 s on 16 vCPUs (AMD EPYC).", "r²SCAN single point with a search for lower states in our DFT code (256 atoms): 75 s on 16 vCPUs (AMD EPYC).", "sketches of the reaction's routes from a model of springs: 4 s on 2 vCPUs (AMD EPYC).", "searches for saddles and their ends with a learned potential, and not DFT (258 atoms): 37 s on one shared H100.", "r²SCAN single point in our DFT code, 2 runs (258 atoms): 31 to 56 s each on 16 vCPUs (AMD EPYC, Intel Xeon).", "r²SCAN relaxation of a reaction's end in our DFT code, 3 runs (258 atoms): 53 to 69 s each on 16 vCPUs (AMD EPYC, Intel Xeon).", "search of the reaction's routes with the learned potential PET-MAD (258 atoms): 1,226 s on 16 vCPUs (AMD EPYC).", "r²SCAN relaxation of a reaction's end in our DFT code (258 atoms): 17 s on one H100.", "r²SCAN elastic band in our DFT code (258 atoms): 41 s on one H100.", "r²SCAN single point with a search for lower states in our DFT code, 3 runs (258 atoms): 10 to 11 s each on one H100.", "HSE06 relaxation in our DFT code (256 atoms): 243 s on 16 vCPUs (AMD EPYC).", "HSE06 single point with a search for lower states in our DFT code (256 atoms): 25 s on one H200.", "HSE06 relaxation of a reaction's end in our DFT code, 2 runs (258 atoms): 13 to 18 s each on one H100.", "HSE06 elastic band in our DFT code (258 atoms): 99 s on one H100.", "HSE06 single point with a search for lower states in our DFT code, 3 runs (258 atoms): 26 to 27 s each on one H100.", "HISS single point with a search for lower states in our DFT code, 3 runs (258 atoms): 41 s each on one H100.", "HISS single point with a search for lower states in our DFT code (256 atoms): 45 s on one H200.", "RPBE single point with a search for lower states in our DFT code, 3 runs (258 atoms): 9 to 10 s each on one H100.", "RPBE single point with a search for lower states in our DFT code (256 atoms): 48 s on 16 vCPUs (AMD EPYC).", "r²SCAN+rVV10 single point with a search for lower states in our DFT code, 3 runs (258 atoms): 10 s each on one H100.", "r²SCAN+rVV10 single point with a search for lower states in our DFT code (256 atoms): 89 s on 16 vCPUs (AMD EPYC).", "r²SCAN displacements of hydrogen in our DFT code, 3 runs (258 atoms): 322 to 369 s each on 16 vCPUs (AMD EPYC 9755, Intel Xeon 6975P-C)."]}